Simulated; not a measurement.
{"formula": "K2LiAsBr6", "space_group": "R-3", "property": "band gap", "method": {"name": "HSE06, without phonons or spin–orbit coupling, but for the values that name the coupling", "program": "dft", "known_error": "In our tests on 150 semiconductors to which it gave 1 to 4 eV, HSE06 missed the measured gap by 0.3 eV on average, and was up to about 1 eV too narrow in ionic ones."}, "notes": ["Coordinates of k are in the reciprocal axes of the conventional cell."], "values": {"band_gap_eV": 3.3, "gap_type": "indirect", "valence_top_at": "zone-boundary point k = (0, 0.5, 1)", "conduction_bottom_at": "zone-boundary point k = (0.5, 0, 0.5)", "least_direct_gap_eV": 3.56, "least_direct_gap_at": "zone-boundary point k = (0, 0, 1.5)", "band_gap_with_spin_orbit_eV": 3.25}, "structure": {"cell": {"a": 7.52, "c": 17.76}, "sites": [["K", "6c", 0, 0, 0.2483], ["Li", "3a", 0, 0, 0], ["As", "3b", 0, 0, 0.5], ["Br", "18f", 0.0074, 0.4365, 0.2508]], "relaxed_in": "r²SCAN+rVV10", "starting_structure": "a calculated one from the Alexandria database"}, "ground_state": {"method": "r²SCAN+rVV10", "program": "dft", "energy_above_hull_meV_per_atom": 30, "band_gap_eV": 2.82, "magnetic_order": "none"}, "notes_on_the_results": {"notes": ["The gap with spin–orbit coupling is HSE06's, less the 0.05 eV that the coupling takes from the gap in r²SCAN on this structure.", "The remaining notes are on the crystal's structure and ground state.", "The crystal's relaxation began in space group R3 with 10 atoms in the primitive cell, and ended within 0.03 Å of the higher symmetry of space group R-3."]}, "run_times": {"this_property": ["HSE06 single point with band energies (10 atoms, 3×3×3 k-mesh, bands at 3 k-points): 10 s on 16 vCPUs (AMD EPYC).", "r²SCAN single point, 2 runs (10 atoms): 11 s (3×3×3 k-mesh) and 18 s (5×5×5 k-mesh) on 4 vCPUs (Intel Xeon).", "r²SCAN single point with band energies, 2 runs (10 atoms, 3×3×3 k-mesh): 13 s (bands at 42 k-points) and 20 s (bands at 17 k-points) on 4 vCPUs (Intel Xeon).", "r²SCAN+SOC single point with band energies (10 atoms, 3×3×3 k-mesh, with a search for the band edges over many further k-points): 5 s on 16 vCPUs (AMD EPYC).", "Together these used 8.1 vCPU-minutes.", "Of these, the runs added for a study of the band edges with spin–orbit coupling (methods run: r²SCAN, r²SCAN+SOC) used 5.5 vCPU-minutes.", "A calculation may also rest on runs that weren't added for it."]}}